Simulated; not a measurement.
{"formula": "FeNbO4", "space_group": "C2/m", "property": "magnetic ground state among collinear orders", "method": {"name": "r²SCAN+U (U = 2.5 eV on Fe)", "program": "dft", "known_error": "On oxides and halides with a U in our tests, it told rightly whether a magnet has a net moment or is an antiferromagnet in 158 of 184, missed measured ordered moments by 0.3 μB on average, and gave an order to 10 of 11 that really have none."}, "notes": ["The moments are spins alone, and a site's is that within a sphere whose radius is about 0.4 of its atom's shortest bond.", "A label such as O1 counts that element's sites, in the structure's order.", "In our tests on oxides, the gap in r²SCAN with a U missed measured ones by 0.5 eV on average, and was about as often too wide as too narrow."], "caution": "Some of these results are doubtful; see the notes after them.", "structure": {"cell": {"a": 12.549, "b": 3.838, "c": 6.694, "beta": 107.54}, "sites": [["Fe", "4i", 0.1985, 0, 0.3103], ["Nb", "4i", 0.1032, 0, 0.7279], ["O", "4i", 0.054, 0, 0.3657], ["O", "4i", 0.137, 0, 0.0091], ["O", "4i", 0.2568, 0, 0.6472], ["O", "4i", 0.3651, 0, 0.2988]], "relaxed_in": "r²SCAN+U (U = 2.5 eV on Fe)", "starting_structure": "a calculated one from the Materials Project"}, "values": {"magnetic_order": "antiferromagnetic", "kind_of_order_is_decided_in_this_method": true, "net_moment_μB_per_formula_unit": 0.0, "site_moments_μB": {"Fe": [3.93, -3.93], "O1": [0.08, -0.08], "O2": [0.08, -0.08], "O3": [0.06, -0.06], "O4": [0.06, -0.06]}, "list_of_orders": [{"order": "the ground state's order (spins opposed in half of the Fe–Fe pairs at 3.14 Å, all at 3.84 Å, half at 5.10 Å, all at 5.44 Å and all at 6.22 Å)", "energy_meV_per_magnetic_atom": -82}, {"order": "spins opposed in half of the Fe–Fe pairs at 3.14 Å, all at 3.84 Å, half at 5.10 Å, all at 5.44 Å and none at 6.22 Å", "energy_meV_per_magnetic_atom": -81}, {"order": "spins opposed in half of the Fe–Fe pairs at 3.14 Å, all at 3.84 Å, half at 5.10 Å, none at 5.44 Å and all at 6.22 Å", "energy_meV_per_magnetic_atom": -81}, {"order": "spins opposed in half of the Fe–Fe pairs at 3.14 Å, all at 3.84 Å, half at 5.10 Å, none at 5.44 Å and none at 6.22 Å", "energy_meV_per_magnetic_atom": -79}, {"order": "parallel spins", "energy_meV_per_magnetic_atom": 0}]}, "ground_state": {"method": "r²SCAN+U", "program": "dft", "energy_above_hull_meV_per_atom": 0}, "notes_on_the_results": {"notes": ["By their coarse meshes of k-points, the list's energies can be several meV off.", "Spins are opposed in half of the Fe–Fe pairs at 3.13 Å and in all at 3.84 Å. The spins form (110) layers 1.4 to 2.2 Å apart, two up and two down. The pairs that O bridges at over 140° are Fe–O–Fe at 3.84 Å (148°), all opposed.", "This is the lowest state found from 13 collinear starts. The list's distances and energies, per Fe, are from rougher runs with fewer k-points, on the structure relaxed from parallel spins. With the two compared states relaxed and with the full k-points, this state lies 86 meV per Fe below parallel spins. The list leaves out further states, from −4.5 up."]}}